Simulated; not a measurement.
{"formula": "Cu2MnGeTe2S2", "space_group": "Fmm2", "property": "altermagnetism and spin splitting", "method": {"name": "r²SCAN", "program": "dft", "known_error": "Its classing of a given order agreed with a second analysis for all 137 antiferromagnets in our tests, so it is as sure as the calculated order and structure."}, "notes": ["In the calculated order, spins are opposed in half of the Mn–Mn pairs at 5.73 Å and in half at 6.91 Å. The real crystal's pattern can be another.", "The values leave out spin–orbit coupling.", "The remaining notes are on the crystal's structure and ground state.", "r²SCAN can choose the wrong magnetic order, or give one to a crystal that really has none."], "caution": "The crystal's structure or ground state is in some doubt; see the notes after the results.", "values": {"is_altermagnet": false, "largest_spin_moment_within_a_sphere_μB": 4.16}, "structure": {"cell": {"a": 8.095, "b": 8.122, "c": 11.183}, "sites": [["Cu", "8b", 0.25, 0.25, 0], ["Mn", "4a", 0, 0, 0.1909], ["Ge", "4a", 0, 0, 0.7198], ["Te", "8c", 0, 0.246, 0.3574], ["S", "8d", 0.2284, 0, 0.5955]], "relaxed_in": "r²SCAN", "starting_structure": "a calculated one from the Open Quantum Materials Database"}, "ground_state": {"method": "r²SCAN", "program": "dft", "energy_above_hull_meV_per_atom": 84, "magnetic_order": "antiferromagnetic"}, "notes_on_the_results": {"notes": ["It isn't an altermagnet, since a translation takes one spin's atoms to the other's, which makes the two spins' bands the same at every k-point. None of the orders that were searched is one.", "The remaining notes are on the crystal's structure and ground state.", "Without a U, the gap in r²SCAN of a compound with moments on an open d shell can be several times too narrow."]}}